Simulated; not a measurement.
{"formula": "K2GaB5O10·4H2O", "space_group": "C222_1", "property": "spin–orbit splittings at the band edges", "method": {"name": "r²SCAN with spin–orbit coupling", "program": "dft", "known_error": "In our tests on 11 semiconductors with no atom heavier than tellurium, r²SCAN's split-off energies were typically 5% under the measured ones (in Carrier and Wei, arXiv:cond-mat/0403409), while its gaps are usually too narrow, and its spin splittings have had only one test against measurement (Sakano et al., arXiv:1205.3005)."}, "notes": ["The bands, and so the gap, were made self-consistent with spin–orbit coupling, with no atom moved.", "The remaining notes are on the crystal's structure and ground state.", "The gap in r²SCAN is typically 20 to 30% too narrow, by our tests."], "caution": "The crystal's structure or ground state is in some doubt; see the notes after the results.", "values": {"r²SCAN_gap_without_the_coupling_eV": 5.53, "r²SCAN_gap_with_the_coupling_eV": 5.53, "valence_top_at": "Γ", "conduction_bottom_at": "Γ", "valence_spin_splitting_meV": 0, "valence_spin_splitting_coefficient_α_eV_Å": "under 0.05", "conduction_spin_splitting_meV": 0, "conduction_spin_splitting_coefficient_α_eV_Å": "under 0.05"}, "structure": {"cell": {"a": 10.055, "b": 9.466, "c": 13.74}, "sites": [["K", "8c", 0.2284, 0.1633, 0.3908], ["Ga", "4b", 0, 0.8777, 0.25], ["H", "8c", -0.012, 0.0621, 0.5363], ["H", "8c", 0.0434, 0.4049, 0.2031], ["H", "8c", 0.055, 0.3721, 0.0417], ["H", "8c", 0.159, 0.2992, 0.1097], ["B", "4a", 0.314, 0, 0], ["B", "8c", 0.0949, 0.3199, 0.6155], ["B", "8c", 0.2261, 0.0265, 0.1696], ["O", "4a", 0.9534, 0, 0], ["O", "4b", 0, 0.3442, 0.25], ["O", "8c", -0.0008, 0.2257, 0.6372], ["O", "8c", 0.0988, 0.3795, 0.5249], ["O", "8c", 0.14, 0.386, 0.0756], ["O", "8c", 0.147, 0.0096, 0.7556], ["O", "8c", 0.1901, 0.3566, 0.6848], ["O", "8c", 0.2307, 0.0414, 0.9177]], "relaxed_in": "r²SCAN", "starting_structure": "a measured one from the Crystallography Open Database"}, "ground_state": {"method": "r²SCAN", "program": "dft", "energy_above_hull_meV_per_atom": 20, "magnetic_order": "none"}, "notes_on_the_results": {"notes": ["Without the coupling, neither edge is a threefold level that lies clear of the other bands, so no split-off energy is given.", "Spins at the valence edge: the band's two branches lie within 1 meV of each other. Near Γ they have no splitting that is linear in k, or one with a coefficient under 0.05 eV Å.", "Spins at the conduction edge: the band's two branches lie within 1 meV of each other. Near Γ they have no splitting that is linear in k, or one with a coefficient under 0.05 eV Å.", "The remaining notes are on the crystal's structure and ground state.", "The crystal's relaxation moved far from the starting structure.", "Its cell's b ends 9% shorter than in the measured structure from which it began, which is beyond the usual error."]}, "run_times": {"this_property": ["r²SCAN+SOC single point with band energies (60 atoms, 16 k-points, with a search for the band edges over many further k-points): 3.4 min on 16 vCPUs (AMD EPYC)."]}}